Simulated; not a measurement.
{"material": "AlN with Zn on 16.7% of the cation sites and V on 8.33% of the cation sites, stress-free", "series": ["AlN with 8 X on cation sites and 4 V on cation sites, in a cell of 48 formula units, stress-free: the element X changes", "AlN with 8 Zn on cation sites and 4 X on cation sites, in a cell of 48 formula units, stress-free: the element X changes", "AlN with 2n Zn on cation sites and n V on cation sites, in a cell of 48 formula units, stress-free: the number n changes"], "method": "Plane-wave PAW DFT in our DFT code, with static nuclei, in a neutral periodic cell of 48 formula units, Al36Zn8V4N48. Structures were searched with the learned potential PET-MAD, which also proposed the steps, and relaxed on r²SCAN+rVV10's forces at the k-point (¼, ¼, ¼). Values in r²SCAN, PBEsol and LDA are each relaxed again in that functional, on its own lattice, and HSE06's are single points on the r²SCAN+rVV10 structures. Energies, gaps and charges are taken on four k-points that include Γ, after a search for lower electronic states, which also tries spin in the main method, and in the others if the gap is narrow. A gap is between the last filled and the first empty level there, a defect's included. The smooth cutoff is centred at 570 eV, or 510 eV in HSE06. The cell's size and c/a are free, and it keeps its hexagonal shape. The cations are in one fixed quasi-random arrangement. Coordinations are Hoppe's effective ones, with their weighted bond lengths. The dopants' and vacancies' sites aren't searched again in the reversed state, so it can differ in energy. Uniform reversal is a climbing elastic band on which the columns of atoms along c are held in step. The atoms are otherwise free. A barrier is its top over the starting state. That top wasn't tested for a second unstable direction, so a lower way may lie beside it. The polarisation is half the charge that a reversal moves along c, by Berry phases. Those phases, and the images' and the reversed state's energies, are at (¼, ¼, ¼). The steepest slope is the field along c at which the band's own path would run downhill throughout. Nothing is relaxed in a field, so it only estimates the intrinsic coercive field. Real films switch by nuclei and moving walls, at lower fields. The free path holds no atoms, and its barrier depends on the cell's size. It was searched with PET-MAD, on which its way between the saddles rests. The other methods have only the saddle that is highest in the main one.", "known_errors": ["The checks against measurements give mean differences, for r²SCAN+rVV10 unless another method is named. Our marks were set beforehand. A value's is in brackets, and changes between compositions or stresses have to be within 50% of their size, with 80% going the right way.", "The polarisation, against the remanent one of AlScN, AlBN, AlYN, AlGdN, GaScN and ZnMgO films: 7% off on 15 values (mark 10%); the changes are 37% off; 6 of 6 go the right way. This met our marks.", "The steepest slope of a uniform reversal's energy against its polarisation, in stress-free cells, against alloy films' coercive fields: 4.0 times as large on 9 values (mark 50%). This missed our marks. In clamped AlScN it's 6 times. Films switch by nuclei and moving walls.", "That slope's relative changes, against those of coercive fields: the changes are 39% off; 12 of 14 go the right way. This met our marks.", "Barriers have no measured values. Other dopants weren't checked, nor the effects of vacancies.", "VASP's r²SCAN+rVV10 differs by 1% on 6 barriers (of 228 meV per formula unit on average).", "In undoped crystals, on 24 barriers (of 409 meV per formula unit on average), the differences from the RPA are 3% for r²SCAN+rVV10, 4% for r²SCAN, 8% for PBEsol, 4% for LDA and 2% for HSE06.", "The free path is searched twice, the second time harder, and the lower sound one is kept. ", "Our DFT code warns that the Berry phases' mesh is coarse, but 2×2×4 k-points changed 7 polarisations by 0.2% at most.", "Another quasi-random arrangement of the dopants changed 12 uniform barriers by 4% on average, and 19 meV per formula unit at most."], "doubts": ["Some of these results are doubtful; see the notes after them."], "starting_state": {"r²SCAN+rVV10": {"a_A": 3.134, "c_A": 5.023, "c_over_a": 1.603, "mean_u": 0.3801, "least_and_most_buckling_of_a_column_A": [0.47, 0.72], "volume_per_cation_site_A3": 21.36, "by_element": {"Al": {"coordination": 3.9, "bond_A": 1.887, "bader_charge_e": 2.5}, "Zn": {"coordination": 3.9, "bond_A": 2.011, "bader_charge_e": 1.11}, "V": {"coordination": 3.9, "bond_A": 1.818, "bader_charge_e": 2.0}, "N": {"coordination": 3.8, "bond_A": 1.894, "bader_charge_e": -2.23}}}, "gap_eV": {"r²SCAN+rVV10": 0.57, "HSE06": 1.53}}, "uniform_reversal": {"by the layered hexagonal structure": {"motion": "Each buckled layer flattens, and buckles the other way.", "barrier_meV_per_formula_unit": {"r²SCAN+rVV10": 222.4, "r²SCAN": 233.7, "PBEsol": 189.9, "LDA": 186.2, "HSE06": 234.4}, "no_polarisation": {"r²SCAN+rVV10": "The gap falls under 0.15 eV on this route.", "r²SCAN": "The gap falls under 0.15 eV on this route.", "PBEsol": "The gap falls under 0.15 eV on this route.", "LDA": "The gap falls under 0.15 eV on this route."}, "reversed_state's_energy_meV_per_formula_unit": {"r²SCAN+rVV10": 4.3, "r²SCAN": 4.4, "PBEsol": 3.8, "LDA": 3.7}, "r²SCAN+rVV10": {"images": {"energy_meV_per_formula_unit": [0.0, 16.5, 59.1, 118.8, 179.2, 217.5, 223.7, 215.5, 177.2, 119.5, 62.2, 20.6, 4.3], "largest_force_left_eV_per_A": 0.06}}, "top": {"r²SCAN+rVV10": {"a_A": 3.311, "c_A": 4.226, "c_over_a": 1.276, "mean_u": 0.4991, "least_and_most_buckling_of_a_column_A": [0.0, 0.01], "volume_per_cation_site_A3": 20.06, "by_element": {"Al": {"coordination": 4.5, "bond_A": 1.943, "bader_charge_e": 2.52}, "Zn": {"coordination": 4.6, "bond_A": 2.051, "bader_charge_e": 1.17}, "V": {"coordination": 4.2, "bond_A": 1.884, "bader_charge_e": 2.0}, "N": {"coordination": 4.4, "bond_A": 1.95, "bader_charge_e": -2.25}}}, "gap_eV": {"r²SCAN+rVV10": 0.0, "HSE06": 0.48}}}}, "lowest_free_path_found": {"search": "PET-MAD relaxed 10 paths, towards 1 reversed state. The one that was kept, by its r²SCAN+rVV10 top, began as the route by the layered hexagonal structure, taken by single columns. It has 19 high summits in PET-MAD, of which r²SCAN+rVV10 refined 1.", "barrier_meV_per_formula_unit": {"r²SCAN+rVV10": 89.0, "r²SCAN": 85.4, "PBEsol": 85.5, "LDA": 89.4, "HSE06": 85.2}, "r²SCAN+rVV10": {"barrier_eV_per_cell": 4.27, "barrier_over_the_lowest_uniform_one": 0.4, "columns_at_the_top": {"under a fifth of the way": 7, "on their way": 1, "over four fifths of the way": 16}}, "top": {"r²SCAN+rVV10": {"a_A": 3.147, "c_A": 5.073, "c_over_a": 1.612, "mean_u": 0.5464, "least_and_most_buckling_of_a_column_A": [-0.73, 0.72], "volume_per_cation_site_A3": 21.76, "by_element": {"Al": {"coordination": 3.9, "bond_A": 1.882, "bader_charge_e": 2.5}, "Zn": {"coordination": 3.8, "bond_A": 2.009, "bader_charge_e": 1.11}, "V": {"coordination": 4.0, "bond_A": 1.82, "bader_charge_e": 2.01}, "N": {"coordination": 3.8, "bond_A": 1.89, "bader_charge_e": -2.23}}}, "gap_eV": {"r²SCAN+rVV10": 0.64, "HSE06": 1.57}}}, "changes": {"from": "AlN, stress-free", "the barrier to uniform reversal by the layered hexagonal structure, in meV per formula unit": {"r²SCAN+rVV10": -3.8, "r²SCAN": -1.1, "PBEsol": -4.6, "LDA": -7.9, "HSE06": 10.8, "methods_agree_on_the_sign": "no"}, "the barrier on the lowest free path found, in meV per formula unit": {"r²SCAN+rVV10": -6.0, "r²SCAN": -6.0, "PBEsol": -7.0, "LDA": -6.6, "HSE06": -6.8, "methods_agree_on_the_sign": "yes"}}, "r²SCAN+rVV10_structure_at_the_top_by_the_layered_hexagonal_structure": {"cell_A": [[9.933, 0.0, 0.0], [0.0, 11.47, 0.0], [0.0, 0.0, 8.452]], "fractional_positions": {"Al": "0.9998 0.0020 0.9705; 0.1618 0.2526 0.9711; 0.9993 0.1656 0.2212; 0.1621 0.4151 0.2269; 0.9996 0.9994 0.4694; 0.1633 0.2498 0.4680; 0.9973 0.1665 0.7182; 0.1592 0.4165 0.7143; 0.9971 0.4974 0.9749; 0.9999 0.6632 0.2153; 0.1696 0.9222 0.2146; 0.9957 0.5000 0.4660; 0.1634 0.7515 0.4704; 0.9976 0.6621 0.7255; 0.1652 0.9213 0.7247; 0.3327 0.1684 0.2149; 0.5010 0.4139 0.2210; 0.5021 0.2481 0.4635; 0.3314 0.5002 0.9705; 0.5011 0.7492 0.9666; 0.5008 0.9228 0.2176; 0.5018 0.7523 0.4747; 0.5053 0.9202 0.7226; 0.8337 0.2510 0.9735; 0.6658 0.1639 0.2117; 0.6694 0.9999 0.4694; 0.8308 0.2492 0.4663; 0.6723 0.1624 0.7264; 0.8354 0.4143 0.7196; 0.6680 0.5010 0.9545; 0.8345 0.7508 0.9632; 0.8335 0.9198 0.2171; 0.6690 0.4996 0.4865; 0.8360 0.7525 0.4776; 0.6689 0.6680 0.7199; 0.8345 0.9186 0.7237", "Zn": "0.1625 0.7513 0.9710; 0.3354 0.0016 0.9733; 0.5026 0.2554 0.9749; 0.3337 0.0019 0.4664; 0.4998 0.4125 0.7213; 0.3362 0.4935 0.4746; 0.6699 0.9992 0.9705; 0.8346 0.4127 0.2209", "V": "0.3373 0.1652 0.7238; 0.3297 0.6644 0.2230; 0.3290 0.6655 0.7189; 0.6689 0.6647 0.2215", "N": "0.0024 0.0000 0.2204; 0.1650 0.2510 0.2187; 0.9999 0.1657 0.4703; 0.1579 0.4144 0.4714; 0.9983 0.0014 0.7188; 0.1656 0.2508 0.7194; 0.9995 0.1680 0.9684; 0.1660 0.4183 0.9689; 0.0070 0.5034 0.2204; 0.1715 0.7470 0.2295; 0.9990 0.6673 0.4694; 0.1579 0.9114 0.4748; 0.9991 0.5004 0.7197; 0.1702 0.7447 0.7112; 0.9912 0.6615 0.9706; 0.1596 0.9193 0.9638; 0.3346 0.0026 0.2203; 0.4990 0.2479 0.2297; 0.3292 0.1797 0.4743; 0.5114 0.4160 0.4547; 0.3369 0.0056 0.7173; 0.4971 0.2366 0.7063; 0.3243 0.1766 0.9618; 0.5004 0.4309 0.9872; 0.3265 0.5073 0.2136; 0.4981 0.7451 0.2213; 0.3352 0.6746 0.4694; 0.5086 0.9101 0.4725; 0.3205 0.5105 0.7302; 0.4971 0.7450 0.7195; 0.3409 0.6652 0.9716; 0.5021 0.9064 0.9670; 0.6671 0.9986 0.2330; 0.8329 0.2406 0.2217; 0.6673 0.1664 0.4729; 0.8313 0.4178 0.4797; 0.6712 0.9973 0.7064; 0.8352 0.2499 0.7169; 0.6734 0.1707 0.9650; 0.8311 0.4173 0.9601; 0.6634 0.5144 0.2201; 0.8311 0.7449 0.2216; 0.6669 0.6688 0.4699; 0.8371 0.9139 0.4655; 0.6723 0.5067 0.7210; 0.8334 0.7501 0.7191; 0.6672 0.6694 0.9715; 0.8444 0.9101 0.9744"}}, "notes_on_the_results": {"doubts": ["The search for electronic states lowered the top of the route by the layered hexagonal structure by 0.06 eV a cell in r²SCAN+rVV10 and 0.06 eV a cell in r²SCAN. The lower energy is used, but the atoms weren't relaxed again in that state.", "In r²SCAN+rVV10 the top of the route by the layered hexagonal structure has almost no gap, for which these k-points are few."]}, "run_times": ["one route's r²SCAN+rVV10 relaxations and elastic bands in our DFT code, with starts and steps from PET-MAD (96 atoms): 743 s on 8 vCPUs (Intel Xeon).", "a search for paths with PET-MAD, and its r²SCAN+rVV10 saddles in our DFT code, 2 runs (96 atoms): 1,779 to 3,936 s each on 16 vCPUs (Intel Xeon).", "r²SCAN+rVV10 single points in our DFT code, with a search for lower electronic states and Bader charges (96 atoms): 1,823 s on 8 vCPUs (Intel Xeon).", "the phases, bands and saddle relaxed again in r²SCAN, in our DFT code, with steps from PET-MAD (96 atoms): 1,353 s on 8 vCPUs (Intel Xeon).", "r²SCAN single points in our DFT code, with a search for lower electronic states (96 atoms): 2,439 s on 8 vCPUs (Intel Xeon).", "the phases, bands and saddle relaxed again in PBEsol, in our DFT code, with steps from PET-MAD (96 atoms): 597 s on 8 vCPUs (Intel Xeon).", "PBEsol single points in our DFT code, with a search for lower electronic states (96 atoms): 739 s on 8 vCPUs (Intel Xeon).", "the phases, bands and saddle relaxed again in LDA, in our DFT code, with steps from PET-MAD (96 atoms): 403 s on 8 vCPUs (Intel Xeon).", "LDA single points in our DFT code, with a search for lower electronic states (96 atoms): 524 s on 8 vCPUs (AMD EPYC).", "HSE06 single points in our DFT code, with a search for lower electronic states (96 atoms): 4,540 s on 16 vCPUs (AMD EPYC).", "r²SCAN+rVV10 single points in our DFT code, with a search for lower electronic states and Berry phases (96 atoms): 1,415 s on 8 vCPUs (Intel Xeon).", "r²SCAN single points in our DFT code, with a search for lower electronic states and Berry phases (96 atoms): 1,042 s on 8 vCPUs (AMD EPYC).", "PBEsol single points in our DFT code, with a search for lower electronic states and Berry phases (96 atoms): 755 s on 8 vCPUs (Intel Xeon).", "LDA single points in our DFT code, with a search for lower electronic states and Berry phases (96 atoms): 663 s on 8 vCPUs (Intel Xeon)."]}